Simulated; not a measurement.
{"formula": "Co", "space_group": "P6/mmm", "property": "orbital make-up of the electronic states", "method": {"name": "r²SCAN, with Löwdin's projections of the states", "program": "our DFT code", "known_error": "In our tests on 61 crystals, our DFT code and VASP agreed within 0.05 eV on a centre and 1 point on a share nine times in ten, but another choice of orbitals often changes a share by 10 to 60% of itself, and typically moves a centre by 0.1 eV, or by 0.3 for an early metal's d and 0.7 for a metal's p."}, "notes": ["Our DFT code projects the states on free atoms' orbitals, made orthogonal by Löwdin's method, and our own script averages over energy, so counts and shares are approximate.", "A shell's centre is the mean energy of the middle 80% of its filled states, over all its element's atoms, and its marks are the means around their 10% and 90% points. Its count includes its share of the bonds, so a formally empty shell has one too.", "Energies are from the Fermi level, and states are counted down to −12 eV. A shell may have gaps between its marks, so its centre is a mean and needn't be a level. Weight in a distant band can pull a mark far out, and the centre too.", "Densities of states are of both spins, and are converged to about 5%, except beside narrow peaks and in dips. Those at the Fermi level are averaged over about 0.1 eV, so beside a steep edge they take in its tail.", "The rest of the states lies in shells that aren't named, such as most elements' outer s, or in no orbital, as between the atoms. Most metals' empty p shells aren't projected on, so their neighbours' counts and shares take in part of that weight.", "The remaining notes are on the crystal's structure and ground state.", "r²SCAN can give a metal moments that are too large, or that the real one lacks, and can choose the wrong order."], "caution": "The crystal's structure or ground state is in some doubt; see the notes after the results.", "values": {"filled_shells": {"Co 3d": {"electrons_per_atom": 7.8, "centre_eV": -2.74, "lower_mark_eV": -4.9, "upper_mark_eV": -0.8}}, "states_at_the_fermi_level_per_eV_per_atom": 0.74, "mean_states_per_eV_per_atom_in_ranges_from_the_fermi_level": {"−1.5 to 0 eV": 1.23, "−0.3 to 0 eV": 1.0, "0 to 0.3 eV": 0.56, "0 to 1.5 eV": 1.17}, "shares_at_the_fermi_level_percent": {"Co 3d": 88, "the rest": 12}, "states_at_the_fermi_level_per_eV_per_atom_of_its_element": {"Co 3d": 0.65}}, "structure": {"cell": {"a": 3.939, "c": 2.412}, "sites": [["Co", "1a", 0, 0, 0], ["Co", "2d", "1/3", "2/3", 0.5]], "relaxed_in": "r²SCAN", "starting_structure": "a calculated one from the Open Quantum Materials Database"}, "ground_state": {"method": "r²SCAN", "program": "our DFT code", "energy_above_hull_meV_per_atom": 102, "magnetic_order": "ferromagnetic"}, "notes_on_the_results": {"notes": ["Within 1.5 eV of the Fermi level the density of states, per eV and atom and averaged over about 0.1 eV, is highest (2.51) at the lower end of that range. Within 1.5 eV of the Fermi level it is lowest (0.52) at +0.20 eV.", "The remaining notes are on the crystal's structure and ground state.", "The crystal lies 102 meV per atom above another structure of this formula, one from the Materials Project in space group Im-3m.", "Another structure of this formula, a measured one (COD 9010968) in space group Fm-3m, lies 96 meV per atom below the crystal."]}, "run_times": {"this_property": ["Our DFT code, r²SCAN single point with density of states (3 atoms, 1,500 k-points, 9,747-point k-mesh for the density of states, spin-polarised): 48 s on 4 vCPUs (Intel Xeon)."]}}